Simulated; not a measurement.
{"formula": "ZnTiO3", "space_group": "R-3", "property": "elastic stiffness", "method": {"name": "r²SCAN, from the stresses under strains of about 1% with the atoms relaxed, at 0 K", "program": "dft", "known_error": "In our tests of r²SCAN on semiconductors and insulators without moments, the bulk modulus was typically 6% from the measured one (167 crystals), and the shear modulus 4%, mostly too high (57)."}, "notes": ["The constants are the independent ones, in Voigt's notation, with x along a and y in the plane of a and b.", "The first three moduli are a polycrystal's, as Hill's means of Reuss's and Voigt's bounds, and they give the sound speeds and the Debye temperature. The hydrostatic bulk modulus is a single crystal's, in the limit of zero pressure. The minimum conductivity is Cahill's estimate of what vibrations alone would carry in the same solid fully disordered, at high temperature, and isn't the crystal's.", "An elastically stable crystal can still have unstable vibrations.", "The remaining notes are on the crystal's structure and ground state.", "In a wide-gap oxide of Ti, V, Nb, Ta, Mo or W, the gap in r²SCAN is typically 0 to 15% below the measured edge of absorption, by our tests."], "caution": "The crystal's structure or ground state is in some doubt; see the notes after the results.", "structure": {"cell": {"a": 5.071, "c": 13.872}, "sites": [["Zn", "6c", 0, 0, 0.1393], ["Ti", "6c", 0, 0, 0.3541], ["O", "18f", 0.0164, 0.3702, 0.9209]], "relaxed_in": "r²SCAN", "starting_structure": "a calculated one from the Materials Project"}, "values": {"bulk_modulus_GPa": 194, "shear_modulus_GPa": 62.7, "young_modulus_GPa": 170, "poisson_ratio": 0.35, "elastically_stable": true, "elastic_constants_GPa": {"C11": 349, "C12": 176, "C13": 114, "C33": 272, "C44": 41.6, "C14": 21.2, "C15": -6.8}, "density_g_per_cm3": 5.2, "hydrostatic_bulk_modulus_GPa": 191, "bulk_modulus_bounds_GPa": [191, 197], "shear_modulus_bounds_GPa": [53.9, 71.6], "universal_anisotropy_index": 1.7, "bulk_over_shear_modulus": 3.09, "young_moduli_along_x_y_z_GPa": [221, 221, 222], "linear_compressibilities_along_x_y_z_per_TPa": [1.35, 1.35, 2.54], "longitudinal_sound_speed_km_per_s": 7.31, "transverse_sound_speed_km_per_s": 3.47, "mean_sound_speed_km_per_s": 3.91, "debye_temperature_K": 535, "minimum_lattice_thermal_conductivity_W_per_m_K": 1.7}, "measured": ["Measured: density 5.12 g/cm³ (298 K).", "Measured: density 5.16 g/cm³."], "ground_state": {"method": "r²SCAN", "program": "dft", "energy_above_hull_meV_per_atom": 9, "magnetic_order": "none"}, "notes_on_the_results": {"notes": ["The remaining notes are on the crystal's structure and ground state.", "Only estimates put some other structures of this formula higher, so one may still be lower. They rest partly on a stored DFT result in the DFT code's r²SCAN, and partly on structures that a learned potential relaxed, and DFT didn't."]}, "run_times": {"this_property": ["r²SCAN relaxation in a fixed cell for the elastic constants, 5 runs (10 atoms, 6×6×6 k-mesh): from 12 s (5 steps) to 46 s (6 steps) on 16 vCPUs (AMD EPYC), summing to 1.9 min."]}}